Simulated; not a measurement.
{"fragment": "AlHCl", "formula": "AlHCl", "face": "Ni(111)", "about": "Part of a network of reactions for the thermal atomic layer deposition of Ni on itself. The slab was cut from the crystal at rev-vdW-DF2's lattice (a = 3.497 Å), and is 6.1 Å thick, with its lowest 50% of atoms held. It's a magnet in rev-vdW-DF2, with up to 0.7 μB on an atom, and the learned potentials that proposed its structures take no spin. In rev-vdW-DF2's tests of this slab with Cl, CO and an adatom, a finer k-mesh than the energies' moved an energy of adsorption by up to 0.01 eV (0.8%), a wider cell (where the site was the same) by 0.007 eV (0.4%), and more held layers by 0.01 eV (0.6%), where the percentages are of those energies' mean size. r²SCAN+rVV10 makes the clean slab a stronger magnet than rev-vdW-DF2 does (0.81 μB an atom against 0.65), and can stand apart on it: counted from CH₄ and H₂, it puts a C atom 0.48 eV higher, against at most 0.13 on the pure metals without spin.", "method": "Plane-wave PAW DFT. rev-vdW-DF2 made the structures and vibrations, from starts that learned potentials proposed, and r²SCAN+rVV10, optB88-vdW and RPBE are single points on those structures. optB88-vdW is close kin to rev-vdW-DF2, so their agreement shows little, and RPBE has no dispersion, so it binds large fragments too weakly. A star marks what is adsorbed. Each fragment is alone in its cell on a clean face, where a film that grows is crowded and rough. Energies are electronic, with no zero-point energy unless they say so. The slab is Ni64, with its lowest 32 atoms held, in a cell of 0.85 nm² by 22.5 Å, with a dipole correction. Its k-mesh is 2×2 shifted for structures and 3×3 shifted for energies, which are extrapolated from a Gaussian smearing of 0.2 eV. Each energy had a search for lower electronic states. rev-vdW-DF2's also tested for a magnet, and the other methods have spin only where it found one. Free molecules and solids were relaxed in rev-vdW-DF2 too, in cells and meshes of their own, and each method has one cutoff for them and the slab. Atoms count as bonded within 1.22 times the sum of their covalent radii plus 0.1 Å, and hollows of different stacking aren't told apart. Wavenumbers are with the slab held still, so by the reduced mass the stretch of a bond to one of its atoms is too low, by up to about half where that atom is much the lighter.", "search": "The learned potential PET-MAD relaxed 40 starts, which were made by docking it at random sites. It then tried 16 changes to the lowest. Another learned potential relaxed 96 more starts. DFT relaxed 4 of the proposed structures.", "known_errors": ["Against 9 binding energies of H, O and small molecules on Ru, Rh and Ir, derived from measurements, the mean absolute error was 0.33 eV (29% of the mean size) in rev-vdW-DF2, 0.49 (43%) in r²SCAN+rVV10, 0.33 (29%) in optB88-vdW and 0.29 (25%) in RPBE. In rev-vdW-DF2, all of them were too strong. RPBE's error is mostly that of NH₃ and two alkanes, which it binds too weakly or not at all. In rev-vdW-DF2, 7 differences between them of over 0.2 eV (0.61 on average) were 25% off, and 100% had the right sign. So rev-vdW-DF2 missed our pass mark (0.2 eV and 25%, with differences under 50% off and 85% right in sign). Trends between faces are barely tested. No measured case had a halogen, a precursor or a large ligand, or was on Mo or a compound.", "In all 26 whole reactions that were checked against tabulated enthalpies (of metal halides, carbonyls and RuO₄), all four methods put the way from the gaseous precursor to the film too far uphill, by a mean 1.6 to 1.9 eV a molecule (47% to 57% of the mean size). Their spread doesn't show this error, and how it's shared among the steps is unknown.", "A random 75 early fragments were searched again, about three times as hard and from another seed. In rev-vdW-DF2 that found a state over 0.1 eV lower (3% of a mean formation energy) in 6 of them, by at most 0.8 eV. The larger ones among them had had about 50 to 65 starts on PET-MAD, where later ones have 112."], "first_starts_that_became_something_else_on_PET-MAD": {"AlCl* + H*": 25, "Al* + Cl* + H*": 6, "AlH* + Cl*": 4}, "formation_energy_eV": {"reaction": "Al(solid) + HCl(g) → AlHCl*", "rev-vdW-DF2": -2.21, "r²SCAN+rVV10": -2.3, "optB88-vdW": -2.39, "RPBE": -1.54, "range": "0.85 eV, 40% of their mean size (0.18 eV without RPBE)", "signs": "agree"}, "in_rev-vdW-DF2": {"bonded": "Al to 4 Ni; Cl to 1 Ni", "bonds_to_the_slab_Å": {"Al1–Ni(s)": [2.37, 2.37, 2.82, 2.88], "Cl2–Ni(s)": [2.33]}, "own_bonds_Å": {"Al1–Cl2": 2.28, "Al1–H3": 1.59}, "bader_charge_e": 0.62, "bader_charges_e": {"Al1": 1.97, "Cl2": -0.68, "H3": -0.66}, "work_function_eV": {"clean": 5.33, "with_it": 5.41}, "d_band_centre_of_the_bonded_atoms_when_clean_eV": -1.46, "moment_of_the_cell_μB": {"clean": 41.45, "with_it": 40.69}, "largest_move_of_a_slab_atom_Å": 0.15, "wavenumbers_cm-1": "33 46 120 148 281 327 374 541 1873", "poses_and_their_eV_above_it_on_the_structures_mesh": [["Al to 4 Ni; Cl to 1 Ni", 0.0], ["Al to 3 Ni; Cl to 2 Ni", 0.06]], "structure_Å": "Al1 0.00 0.00 1.98; Cl2 -0.01 2.23 2.47; H3 0.00 -0.79 3.36; Ni(s) 0.00 -2.04 0.03; Ni(s) -1.27 0.06 -0.03; Ni(s) 0.00 2.22 0.15; Ni(s) 1.27 0.06 -0.03"}, "doubts": ["Some of these results are doubtful; see the notes after them."], "notes_on_the_results": {"doubts": ["In DFT 2 of its 4 starts didn't stay whole, and the lowest of those became AlCl* + H*, so this minimum may be a high and short-lived one, whose energy is no guide to how strongly the face binds it."]}, "run_times": ["a search for a fragment's poses with the learned potential PET-MAD (67 atoms): 155 s on 16 vCPUs (AMD EPYC).", "relaxations with a learned potential, and not DFT (67 atoms): 12 s on one shared H100.", "rev-vdW-DF2 relaxation of a slab, 5 runs (64 to 67 atoms): 78 to 372 s each on 16 vCPUs (AMD EPYC, Intel Xeon).", "rev-vdW-DF2 single point on a slab, with a search for lower electronic states, 4 runs (64 to 67 atoms): 145 to 224 s each on 16 vCPUs (AMD EPYC, Intel Xeon).", "r²SCAN+rVV10 single point on a slab, with a search for lower electronic states, 2 runs (64 to 67 atoms): 550 to 950 s each on 16 vCPUs (Intel Xeon).", "optB88-vdW single point on a slab, with a search for lower electronic states, 2 runs (64 to 67 atoms): 158 to 378 s each on 16 vCPUs (AMD EPYC, Intel Xeon).", "RPBE single point on a slab, with a search for lower electronic states, 2 runs (64 to 67 atoms): 161 to 316 s each on 16 vCPUs (AMD EPYC, Intel Xeon).", "rev-vdW-DF2 force constants of an adsorbate by finite differences in the DFT code (67 atoms): 380 s on 16 vCPUs (Intel Xeon)."]}